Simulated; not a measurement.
{"formula": "Ta2O2(SO4)3", "space_group": "Pna2_1", "property": "relaxed structure and formation energy", "method": {"name": "r²SCAN", "program": "dft", "known_error": "On oxides and halides in our tests, it missed measured formation enthalpies by 0.07 eV per atom and volumes by 1% on average. Its competing phases and elements may have used any of our builds. Put on one zero, their energies agreed within 0.13 meV per atom in nine of ten, but about one magnetic run in fifty ended in another state."}, "notes": ["The values with spin–orbit coupling rest on a further run, with no atom moved. All the others leave it out.", "The hull is built from a list of measured and predicted phases of these elements, in the same method. Most of those were relaxed by a learned potential and then loosely by DFT, which in a few left the potential's cell as it was.", "In our tests the cohesive energies of 22 transition metals missed by 0.4 eV per atom on average, and a compound carries its elements' errors in proportion.", "A label such as Ta1 counts that element's sites, in the structure's order.", "The formation energy is relative to bcc Ta, orthorhombic S₈ and O₂ molecules.", "Our list of phases has no other structure of this formula, so none was compared.", "In a wide-gap oxide of Ti, V, Nb, Ta, Mo or W, the gap in r²SCAN is typically 0 to 15% below the measured edge of absorption, by our tests."], "values": {"formation_energy_eV_per_atom": -1.907, "energy_above_hull_meV_per_atom": 0, "cohesive_energy_eV_per_atom": 5.3, "band_gap_eV": 4.33, "gap_is_direct": false, "least_direct_gap_eV": 4.35, "density_g_per_cm3": 4.47, "volume_Å3_per_atom": 13.34, "magnetic_order": "none", "formation_energy_with_spin_orbit_eV_per_atom": -1.903, "band_gap_with_spin_orbit_eV": 4.31, "least_direct_gap_with_spin_orbit_eV": 4.33, "dimensions_of_bonding": 3, "is_polar": true, "nearest_neighbours_Å": {"S–O": 1.42, "Ta–O": 1.7}, "neighbours": {"Ta1 and Ta2": "6 O (1 at 1.70, 4 at 1.97 to 2.07 and 1 at 2.34 to 2.45 Å) [TaO₆ octahedron, uneven bonds, angles 79 to 101°]", "S1, S2 and S3": "4 O at 1.42 to 1.53 Å", "O1, O2, O3, O8, O9, O10, O11 and O14": "1 S at 1.47 to 1.53 Å and 1 Ta at 1.97 to 2.07 Å (S–O–Ta 140 to 164°)", "O4 and O6": "1 S at 1.44 to 1.46 Å and 1 Ta at 2.34 to 2.45 Å (S–O–Ta 142 to 168°)", "O5 and O7": "1 Ta at 1.70 Å", "O12 and O13": "1 S at 1.42 Å"}, "lowest_mixture_of_other_formulas": [{"formula": "Ta8O13(SO4)8", "space_group": "R-3", "share_of_atoms": 0.803, "formation_energy_eV_per_atom": -2.09, "structure_is_by_analogy": true}, {"formula": "SO3", "space_group": "P2_1/c", "share_of_atoms": 0.158, "formation_energy_eV_per_atom": -1.117, "structure_is_from": "the Materials Project"}, {"formula": "SO2", "space_group": "Aea2", "share_of_atoms": 0.04, "formation_energy_eV_per_atom": -1.039, "structure_is_from": "the Materials Project"}], "energy_above_that_mixture_meV_per_atom": -12}, "structure": {"cell": {"a": 9.911, "b": 11.848, "c": 8.634}, "sites": [["Ta", "4a", 0.0642, 0.1243, 0], ["Ta", "4a", 0.1193, 0.6202, 0.0496], ["S", "4a", 0.0539, 0.1397, 0.4344], ["S", "4a", 0.1673, 0.497, 0.6573], ["S", "4a", 0.2408, 0.3556, 0.1109], ["O", "4a", 0.007, 0.0381, 0.5191], ["O", "4a", 0.0394, 0.7664, 0.9705], ["O", "4a", 0.0532, 0.4624, 0.5474], ["O", "4a", 0.057, 0.1182, 0.2702], ["O", "4a", 0.0697, 0.1303, 0.8033], ["O", "4a", 0.113, 0.5752, 0.7722], ["O", "4a", 0.1224, 0.6486, 0.2424], ["O", "4a", 0.1282, 0.8212, 0.5386], ["O", "4a", 0.1354, 0.2814, 0.0412], ["O", "4a", 0.1875, 0.1733, 0.4938], ["O", "4a", 0.2124, 0.4696, 0.0463], ["O", "4a", 0.237, 0.4006, 0.7143], ["O", "4a", 0.2418, 0.3525, 0.2752], ["O", "4a", 0.2458, 0.0642, 0.0452]], "relaxed_in": "r²SCAN", "before_relaxation": {"source": "a guess, made by putting other elements into another crystal's structure, and relaxing or resizing it with learned potentials", "space_group": "Pna2_1", "cell": {"a": 10.03, "b": 11.968, "c": 8.962}, "sites": [["Ta", "4a", 0.0644, 0.1213, 0], ["Ta", "4a", 0.1171, 0.6173, 0.0265], ["S", "4a", 0.0548, 0.1398, 0.4215], ["S", "4a", 0.1661, 0.4943, 0.6447], ["S", "4a", 0.2403, 0.3564, 0.0998], ["O", "4a", 0.0063, 0.0423, 0.5088], ["O", "4a", 0.034, 0.7636, 0.9533], ["O", "4a", 0.0542, 0.4642, 0.5348], ["O", "4a", 0.0556, 0.1146, 0.264], ["O", "4a", 0.0692, 0.1291, 0.8105], ["O", "4a", 0.1122, 0.5698, 0.7578], ["O", "4a", 0.1252, 0.6483, 0.2111], ["O", "4a", 0.1273, 0.8248, 0.5334], ["O", "4a", 0.14, 0.2767, 0.0372], ["O", "4a", 0.1892, 0.1705, 0.4759], ["O", "4a", 0.2073, 0.4662, 0.029], ["O", "4a", 0.233, 0.3971, 0.6964], ["O", "4a", 0.2406, 0.3596, 0.2581], ["O", "4a", 0.245, 0.0626, 0.0408]]}}, "notes_on_the_results": {"notes": ["DFT reaches this structure both by itself and after a learned potential has taken the relaxation's first steps. No distortion of lower symmetry was looked for, except any that an order of spins or orbitals brings, so the crystal may be unstable against one.", "Through its 6 O, each Ta shares corners with 5 S. Through its 4 O, S1 shares corners with 4 Ta. Through their 4 O, S2 and S3 each share corners with 3 Ta.", "The relaxed crystal is itself among the listed phases, one built by analogy with a form of Nb₂S₃O₁₄.", "No moments survive from a start with parallel spins.", "The band gap is indirect, from the zone-boundary point k = (0, 0, 0.5) to a point near k = (0.39, 0, 0). The least direct gap lies at a point near k = (0.33, 0, 0.42). Here k is in the reciprocal axes of the conventional cell."]}, "run_times": {"relaxation_and_ground_state": ["The learned potential PET-MAD, first guess at the structure, which DFT may not use (76 atoms): 39 s on 4 vCPUs (AMD EPYC).", "r²SCAN single point, 3 runs (76 atoms): from 32 s (12 k-points, spin-polarised) to 75 s (54 k-points) on 16 vCPUs, summing to 2.5 min.", "r²SCAN single point (76 atoms, 8 k-points): 71 s on 4 vCPUs (Intel Xeon).", "r²SCAN relaxation, 2 runs (76 atoms, 6 steps): 19 s (8 k-points) and 25 s (12 k-points) on 16 vCPUs (AMD EPYC).", "r²SCAN single point with band energies, 3 runs (76 atoms, 12 k-points): from 20 s (bands at 7 k-points) to 1.7 min (bands at 31 k-points) on 16 vCPUs, summing to 2.9 min.", "r²SCAN+SOC single point with band energies (76 atoms, 8 k-points, bands at 15 k-points): 3.6 min on 16 vCPUs (Intel Xeon).", "Together these used 2.7 vCPU-hours."]}}